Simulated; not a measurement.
{"formula": "SrSi7N10", "space_group": "Pc", "property": "surface energy and band edges", "of": {"face": "(0 1 1)", "terminations": ["N, with Si2N at 0.36 Å beneath it as cut", "N, with N at 0.26 Å and Si at 0.50 Å beneath it as cut"]}, "method": {"name": "r²SCAN on a slab", "program": "dft"}, "notes": ["The slab's two sides differ, so its energy and stress are their means, and any pair of numbers is in the order of the terminations.", "The slab is bare and stoichiometric. A learned potential (PET-OMat) chose its cut.", "The remaining notes are on the crystal's structure and ground state.", "The gap in r²SCAN is typically 20 to 30% too narrow, by our tests."], "caution": "Some of these results are doubtful; see the notes after them.", "structure": {"cell": {"a": 6.835, "b": 6.729, "c": 9.61, "beta": 106.11}, "sites": [["Sr", "2a", 0.005, 0.0507, 0.0054], ["Si", "2a", 0.1015, 0.3761, 0.3556], ["Si", "2a", 0.2852, 0.3654, 0.6721], ["Si", "2a", 0.4121, 0.0258, 0.3372], ["Si", "2a", 0.467, 0.3708, 0.9773], ["Si", "2a", 0.5972, 0.0267, 0.649], ["Si", "2a", 0.6548, 0.3805, 0.2811], ["Si", "2a", 0.8419, 0.395, 0.5913], ["N", "2a", 0.0635, 0.3821, 0.532], ["N", "2a", 0.2037, 0.156, 0.3335], ["N", "2a", 0.2471, 0.416, 0.8405], ["N", "2a", 0.3827, 0.1317, 0.6879], ["N", "2a", 0.4524, 0.4619, 0.1411], ["N", "2a", 0.5043, 0.1175, 0.9931], ["N", "2a", 0.6319, 0.1298, 0.3006], ["N", "2a", 0.6644, 0.4986, 0.4406], ["N", "2a", 0.7952, 0.1659, 0.6437], ["N", "2a", 0.872, 0.422, 0.2263]], "relaxed_in": "r²SCAN", "starting_structure": "a calculated one from the Materials Project", "slab": {"atoms": 108, "thickness_A": 16.3, "surface_cell": {"a": 6.83, "b": 11.73, "gamma": 103.1}}}, "values": {"mean_surface_energy_J_per_m2": null, "ionisation_energy_eV": null, "electron_affinity_eV": null}, "ground_state": {"method": "r²SCAN", "program": "dft", "energy_above_hull_meV_per_atom": 16, "magnetic_order": "none"}, "notes_on_the_results": {"notes": ["As cut, the slab has an electric field inside, from a polar cut or from charge that passes between its sides, and it wasn't relaxed. Another termination of this face needn't have one. Such a field tilts a slab's levels, and makes its energy depend on its thickness. So its figures are unreliable, and none is given as a value.", "The cut breaks 9.0 Si–N (1.72 to 1.76 Å) and 1.3 Sr–N (3.15 Å) bonds per nm², besides 5.1 Sr–N (3.46 to 3.57 Å) contacts, for the two new faces together."], "on_the_method": {"known_error": "None applies, since it gives no value."}}, "run_times": {"this_property": ["The learned potential PET-OMat, first guess at the structure, which DFT may not use (36 atoms): 18 s on 4 vCPUs (AMD EPYC).", "The learned potential PET-OMat, screening and relaxations of candidate slabs, 5 runs: from 74 s (at most 128 atoms, 1 face) to 9.1 min (at most 128 atoms, 12 faces) on 16 vCPUs, summing to 24 min.", "r²SCAN single point, 20 runs: from 12 s (36 atoms, 36 k-points) to 6.6 min (108 atoms, 40 k-points, cell with vacuum) on 16 vCPUs (AMD EPYC), summing to 32 min.", "r²SCAN single point, 2 runs (36 atoms): 23 s (3×3×3 k-mesh) and 32 s (30 k-points) on 4 vCPUs (AMD EPYC).", "r²SCAN relaxation in a fixed cell, 7 runs (cell with vacuum): from 35 s (72 atoms, 6 k-points, 7 steps) to 6.7 min (108 atoms, 24 k-points, 8 steps) on 16 vCPUs (AMD EPYC), summing to 14 min.", "r²SCAN single point with band energies, 2 runs (108 atoms, 9 k-points, bands at 17 k-points, cell with vacuum): 99 s to 1.9 min each on 16 vCPUs (AMD EPYC).", "r²SCAN single point with band energies, 2 runs (36 atoms, bands at 1 k-point): 19 s (12 k-points) and 23 s (18 k-points) on 4 vCPUs (AMD EPYC).", "HSE06 single point with band energies (36 atoms, 12 k-points, bands at 1 k-point): 32 s on 16 vCPUs (AMD EPYC).", "HSE06 single point, 3 runs (72 atoms, cell with vacuum): from 13 min (4 k-points) to 47 min (6 k-points) on 16 vCPUs (AMD EPYC), summing to 76 min.", "Together these used 40 vCPU-hours.", "These runs were for 5 cuts of its faces together."]}}